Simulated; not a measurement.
{"formula": "Mg8Rh2Ag", "space_group": "Cmmm", "property": "relaxed structure and formation energy", "method": {"name": "r²SCAN", "program": "dft", "known_error": "On alloys and other crystals with few anions or none in our tests, it missed measured formation enthalpies by 0.05 eV per atom and volumes by 1.5% on average. Its competing phases and elements may have used any of our builds. Put on one zero, their energies agreed within 0.13 meV per atom in nine of ten, but about one magnetic run in fifty ended in another state."}, "notes": ["A learned potential took the relaxation's first steps, and DFT finished it. No distortion of lower symmetry was looked for, except any that an order of spins or orbitals brings, so the crystal may be unstable against one.", "The hull is built from a list of measured and predicted phases of these elements, in the same method. Most of those were relaxed by a learned potential and then loosely by DFT, which in a few left the potential's cell as it was.", "In our tests the cohesive energies of 22 transition metals missed by 0.4 eV per atom on average, and a compound carries its elements' errors in proportion.", "The states at the Fermi level are averaged over about 0.1 eV.", "A label such as Mg1 counts that element's sites, in the structure's order.", "The formation energy is relative to hcp Mg, fcc Rh and fcc Ag.", "Our list of phases has no other structure of this formula, so none was compared."], "structure": {"cell": {"a": 8.401, "b": 11.015, "c": 4.483}, "sites": [["Mg", "4g", 0.3366, 0, 0], ["Mg", "4i", 0, 0.2583, 0], ["Mg", "8q", 0.1754, 0.1356, 0.5], ["Rh", "4j", 0, 0.3797, 0.5], ["Ag", "2a", 0, 0, 0]], "relaxed_in": "r²SCAN", "before_relaxation": {"source": "a calculated one from the Alexandria database", "space_group": "Cmmm", "cell": {"a": 8.425, "b": 11.113, "c": 4.512}, "sites": [["Mg", "4g", 0.3367, 0, 0], ["Mg", "4i", 0, 0.2578, 0], ["Mg", "8q", 0.1751, 0.136, 0.5], ["Rh", "4j", 0, 0.3778, 0.5], ["Ag", "2a", 0, 0, 0]]}}, "values": {"formation_energy_eV_per_atom": -0.23, "energy_above_hull_meV_per_atom": 67, "cohesive_energy_eV_per_atom": 2.72, "band_gap_eV": 0.0, "states_at_fermi_level_per_eV_per_atom": 0.45, "unenhanced_sommerfeld_coefficient_mJ_per_K2_per_mol_of_atoms": 1.06, "density_g_per_cm3": 4.07, "volume_Å3_per_atom": 18.86, "magnetic_order": "none", "dimensions_of_bonding": 3, "is_polar": false, "nearest_neighbours_Å": {"Mg–Rh": 2.61, "Mg–Mg": 2.74, "Mg–Ag": 2.83}, "neighbours": {"Mg1": "7 Mg (1 at 2.74, 2 at 3.00 and 4 at 3.02 Å), 1 Ag at 2.83 Å and 4 Rh at 2.94 Å", "Mg2": "2 Rh at 2.61 Å, 1 Ag at 2.85 Å and 6 Mg at 3.00 Å", "Mg3": "2 Rh at 2.73 and 3.07 Å, 7 Mg at 2.81 to 3.02 Å and 2 Ag at 3.07 Å", "Rh": "10 Mg at 2.61 to 3.07 Å and 1 Rh at 2.65 Å", "Ag": "12 Mg (2 at 2.83, 2 at 2.85 and 8 at 3.07 Å) [cuboctahedron]"}, "lowest_mixture_of_other_formulas": [{"formula": "Mg44Rh7", "space_group": "F-43m", "share_of_atoms": 0.464, "formation_energy_eV_per_atom": -0.228, "structure_is_from": "the Materials Project"}, {"formula": "Mg2Rh", "space_group": "I4/mmm", "share_of_atoms": 0.354, "formation_energy_eV_per_atom": -0.429, "structure_is_from": "the Materials Project"}, {"formula": "MgAg", "space_group": "Pm-3m", "share_of_atoms": 0.182, "formation_energy_eV_per_atom": -0.211, "structure_is_from": "the Materials Project"}], "energy_above_that_mixture_meV_per_atom": 67}, "notes_on_the_results": {"notes": ["No lower state came from starting with parallel or opposed spins."]}, "run_times": {"relaxation_and_ground_state": ["The learned potential PET-MAD, first guess at the structure, which DFT may not use (11 atoms): 12 s on 4 vCPUs (AMD EPYC).", "r²SCAN single point, 6 runs (11 atoms): from 21 s (192 k-points, light settings) to 54 s (432 k-points) on 4 vCPUs (Intel Xeon), summing to 3.4 min.", "r²SCAN single point, 4 runs (22 atoms, 96 k-points, spin-polarised, light settings): 7 to 26 s each on 16 vCPUs, summing to 64 s.", "r²SCAN relaxation, 2 runs (11 atoms): 5 s (216 k-points, 5 steps) and 22 s (432 k-points, 4 steps) on 16 vCPUs.", "r²SCAN single point with band energies (11 atoms, 224 k-points, bands at 188 k-points): 18 s on 16 vCPUs (Intel Xeon).", "Together these used 44 vCPU-minutes."]}}